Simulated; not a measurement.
{"formula": "Po2Se3", "space_group": "C2/m", "property": "relaxed structure and formation energy", "method": {"name": "r²SCAN+rVV10", "program": "our DFT code", "known_error": "On compounds with a large volume per atom in our tests, it missed measured formation enthalpies by 0.06 eV per atom and volumes by 1.7% on average."}, "notes": ["The values with spin–orbit coupling rest on a further run, with no atom moved. All the others leave it out. In our tests on six compounds, our DFT code and VASP differed by 0.01 eV per atom on average in the coupling's effect on the formation energy.", "The hull is built from a list of measured and predicted phases of these elements, in the same method. Most of those were relaxed by a learned potential and then loosely by DFT, which in a few left the potential's cell as it was.", "Without spin–orbit coupling, which lowers free atoms of Tl, Pb, Bi and Po, the cohesive energy is too high.", "The density takes Po's mass number as 209.", "The states at the Fermi level are averaged over about 0.1 eV.", "A label such as Po1 counts that element's sites, in the structure's order.", "Nearly all the compounds of Po from which the hull is built are copies of like elements' compounds, so a missing competing phase is likelier than usual.", "Polonium has no stable isotope, so this crystal is radioactive."], "caution": "Some of these results are doubtful; see the notes after them.", "structure": {"cell": {"a": 13.832, "b": 4.44, "c": 9.736, "beta": 106.28}, "sites": [["Po", "4i", 0.1007, 0, 0.4486], ["Po", "4i", 0.2931, 0, 0.8522], ["Se", "4i", 0.1215, 0, 0.9648], ["Se", "4i", 0.3042, 0, 0.3501], ["Se", "4i", 0.4676, 0, 0.7419]], "relaxed_in": "r²SCAN+rVV10", "before_relaxation": {"source": "a guess, made by putting other elements into another crystal's structure, with its cell estimated from like compounds, by learned potentials and a fit to DFT's volumes", "space_group": "C2/m", "cell": {"a": 14.741, "b": 4.37, "c": 9.804, "beta": 97.46}, "sites": [["Po", "4i", 0.0976, 0, 0.4611], ["Po", "4i", 0.2807, 0, 0.838], ["Se", "4i", 0.1419, 0, 0.9867], ["Se", "4i", 0.2803, 0, 0.3323], ["Se", "4i", 0.4487, 0, 0.6905]]}}, "values": {"formation_energy_eV_per_atom": -0.048, "energy_above_hull_meV_per_atom": 19, "cohesive_energy_eV_per_atom": 2.65, "band_gap_eV": 0.0, "states_at_fermi_level_per_eV_per_atom": 0.3, "unenhanced_sommerfeld_coefficient_mJ_per_K2_per_mol_of_atoms": 0.7, "density_g_per_cm3": 7.58, "volume_Å3_per_atom": 28.7, "magnetic_order": "none", "formation_energy_with_spin_orbit_eV_per_atom": -0.013, "band_gap_with_spin_orbit_eV": 0.0, "states_at_fermi_level_with_spin_orbit_per_eV_per_atom": 0.31, "dimensions_of_bonding": 3, "is_polar": false, "nearest_neighbours_Å": {"Po–Se": 2.88}, "neighbours": {"Po1": "5 Se (2 at 2.88, 2 at 3.01 and 1 at 3.22 Å) and 1 Po at 3.21 Å", "Po2": "6 Se (3 at 2.88, 1 at 2.90 and 2 at 3.02 Å) [PoSe₆ octahedron, angles 82 to 101°]", "Se1": "3 Po at 2.88 Å", "Se2": "5 Po (2 at 3.01, 2 at 3.02 and 1 at 3.22 Å)", "Se3": "3 Po (2 at 2.88 and 1 at 2.90 Å)"}, "lowest_mixture_of_other_formulas": [{"formula": "PoSe2", "space_group": "C2/m", "share_of_atoms": 0.6, "formation_energy_eV_per_atom": -0.062, "structure_is_by_analogy": true}, {"formula": "PoSe", "space_group": "P1", "share_of_atoms": 0.4, "formation_energy_eV_per_atom": -0.061, "structure_is_by_analogy": true}], "energy_above_that_mixture_meV_per_atom": 13}, "notes_on_the_results": {"notes": ["DFT reaches this structure both by itself and after a learned potential has taken the relaxation's first steps. No distortion of lower symmetry was looked for, except any that an order of spins or orbitals brings, so the crystal may be unstable against one.", "The crystal's relaxation moved far from the starting structure.", "Through its 5 Se, Po1 shares edges with 7 Po, and corners with 2 Po (Po–Se–Po 179°). Through its 6 Se, Po2 shares edges with 7 Po, and corners with 2 Po (Po–Se–Po 179°).", "The crystal's strongest bonds, judged by their lengths, formed layers before its relaxation, and now form a three-dimensional network. A bond that joins them, Po–Se, has shortened from 3.34 to 3.01 Å.", "The formation energy is relative to simple cubic Po and trigonal Se.", "The crystal lies 19 meV per atom above another structure of this formula, one built by analogy with a form of Bi₂Se₃, in space group Pnma. That structure has a formation energy of −0.067 eV per atom and 29.6 Å³ per atom, and is listed with 20 atoms in its primitive cell. On its own mesh of k-points, that structure's gap is 0.1 eV in r²SCAN+rVV10 (a full calculation, which looks between those k-points, may find it up to 1 eV narrower, or closed).", "No moments survive from a start with parallel spins.", "Its electrons could fill whole bands, but these overlap the next by at least 1.97 eV."]}, "run_times": {"relaxation_and_ground_state": ["The learned potential PET-MAD, first guess at the structure, which DFT may not use (10 atoms): 11 s on 4 vCPUs (Intel Xeon).", "Our DFT code, r²SCAN+rVV10 single point, 3 runs (10 atoms): from 40 s (120 k-points, light settings) to 97 s (36 k-points, spin-polarised) on 4 vCPUs (Intel Xeon), summing to 3.7 min.", "Our DFT code, r²SCAN+rVV10 single point, 2 runs (10 atoms): 16 s (120 k-points, spin-polarised, light settings) and 39 s (375 k-points) on 16 vCPUs (Intel Xeon).", "Our DFT code, r²SCAN+rVV10 relaxation, 4 runs (10 atoms): from 72 s (60 k-points, 7 steps) to 7.8 min (120 k-points, 30 steps) on 16 vCPUs (Intel Xeon), summing to 16 min.", "Our DFT code, r²SCAN+rVV10 single point with band energies (10 atoms, 180 k-points, bands at 229 k-points): 70 s on 16 vCPUs (Intel Xeon).", "Our DFT code, r²SCAN+rVV10 single point with density of states (10 atoms, 81 k-points, 648-point k-mesh for the density of states): 29 s on 16 vCPUs (Intel Xeon).", "Our DFT code, r²SCAN+rVV10+SOC single point with density of states (10 atoms, 81 k-points, 648-point k-mesh for the density of states): 13 min on 16 vCPUs (Intel Xeon).", "Together these used 8.8 vCPU-hours."]}}